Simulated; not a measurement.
{"formula": "SrCaGaSn", "space_group": "Amm2", "property": "Bader charges", "method": {"name": "r²SCAN, with Bader's analysis of the density", "program": "our DFT code", "known_error": "In our tests on over 100 crystals, our DFT code's and VASP's mean charges of an element differed by 0.01 e in the median, and by about 0.3 e at most, in perchlorates, where our DFT code's match a calculation with all the electrons."}, "notes": ["A Bader charge is not an oxidation state: in a salt it's usually smaller, and in an alloy it also counts how the atoms share the space.", "Our own script averages the atoms' charges, and gives any maximum of the density on a bond between two like atoms of a non-metal or metalloid to those atoms.", "Electrons between the atoms, as in an electride, count as an atom's unless the density has a maximum there.", "The values leave out spin–orbit coupling."], "values": {"mean_charges_e": {"Sr": 1.33, "Ca": 1.37, "Ga": -1.17, "Sn": -1.52}, "mean_basin_volumes_Å3": {"Sr": 22.0, "Ca": 16.9, "Ga": 38.1, "Sn": 45.9}}, "structure": {"cell": {"a": 4.409, "b": 4.711, "c": 11.832}, "sites": [["Sr", "2a", 0, 0, 0], ["Ca", "2b", 0.5, 0, 0.2773], ["Ga", "2b", 0.5, 0, 0.5703], ["Sn", "2a", 0, 0, 0.7139]], "relaxed_in": "r²SCAN", "starting_structure": "a calculated one from the Alexandria database"}, "ground_state": {"method": "r²SCAN", "program": "our DFT code", "energy_above_hull_meV_per_atom": 57, "magnetic_order": "none"}, "run_times": {"this_property": ["Our DFT code, r²SCAN single point with Bader charges (4 atoms, 1,760 k-points): 45 s on 4 vCPUs (AMD EPYC)."]}}